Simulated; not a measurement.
{"formula": "K3InNp2O9", "space_group": "P-3m1", "property": "Bader charges", "method": {"name": "r²SCAN+U (U = 1 eV on Np), with Bader's analysis of the density", "program": "our DFT code", "known_error": "In our tests on over 100 crystals, our DFT code's and VASP's mean charges of an element differed by 0.01 e in the median, and by about 0.3 e at most, in perchlorates, where our DFT code's match a calculation with all the electrons."}, "notes": ["A Bader charge is not an oxidation state: in a salt it's usually smaller, and in an alloy it also counts how the atoms share the space.", "Our own script averages the atoms' charges, and gives any maximum of the density on a bond between two like atoms of a non-metal or metalloid to those atoms.", "The values leave out spin–orbit coupling.", "The remaining notes are on the crystal's structure and ground state.", "The ground state's moments on neptunium are the spins alone, without the orbital moments that spin–orbit coupling brings. The real moments on neptunium, and their order, may be quite different, or they may vanish.", "With spin–orbit coupling a gap in r²SCAN+U is usually too narrow, so it needn't be nearer the real one than the gap without.", "r²SCAN+U can choose the wrong magnetic order, or give one to a crystal that really has none."], "values": {"mean_charges_e": {"K": 0.85, "In": 2.02, "Np": 2.83, "O": -1.14}, "mean_basin_volumes_Å3": {"K": 17.6, "In": 11.7, "Np": 13.8, "O": 14.5}}, "structure": {"cell": {"a": 5.935, "c": 7.291}, "sites": [["K", "1a", 0, 0, 0], ["K", "2d", "1/3", "2/3", 0.3405], ["In", "1b", 0, 0, 0.5], ["Np", "2d", "1/3", "2/3", 0.8278], ["O", "3e", 0.5, 0, 0], ["O", "6i", 0.1716, 0.8284, 0.6728]], "relaxed_in": "r²SCAN+U (U = 1 eV on Np)", "starting_structure": "a calculated one from the Alexandria database"}, "ground_state": {"method": "r²SCAN+U", "program": "our DFT code", "energy_above_hull_meV_per_atom": 22, "magnetic_order": "antiferromagnetic"}, "run_times": {"this_property": ["Our DFT code, r²SCAN+U single point with Bader charges (15 atoms, 240 k-points, spin-polarised): 33 s on 16 vCPUs (Intel Xeon)."]}}